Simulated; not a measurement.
{"formula": "Ru4InSb12", "space_group": "Im-3", "property": "orbital make-up of the electronic states", "method": {"name": "r²SCAN, with Löwdin's projections of the states", "program": "our DFT code", "known_error": "In our tests on 61 crystals, our DFT code and VASP agreed within 0.05 eV on a centre and 1 point on a share nine times in ten, but another choice of orbitals often changes a share by 10 to 60% of itself, and typically moves a centre by 0.1 eV, or by 0.3 for an early metal's d and 0.7 for a metal's p."}, "notes": ["Our DFT code projects the states on free atoms' orbitals, made orthogonal by Löwdin's method, and our own script averages over energy, so counts and shares are approximate.", "A shell's centre is the mean energy of the middle 80% of its filled states, over all its element's atoms, and its marks are the means around their 10% and 90% points. Its count includes its share of the bonds, so a formally empty shell has one too.", "Energies are from the Fermi level, and states are counted down to −12 eV, or −17 for In 5s, In 5p, Sb 5s and Sb 5p. A shell may have gaps between its marks, so its centre is a mean and needn't be a level. Weight in a distant band can pull a mark far out, and the centre too.", "Densities of states are of both spins, and are converged to about 5%, except beside narrow peaks and in dips. Those at the Fermi level are averaged over about 0.1 eV, so beside a steep edge they take in its tail.", "The rest of the states lies in shells that aren't named, such as most elements' outer s, or in no orbital, as between the atoms. Most metals' empty p shells aren't projected on, so their neighbours' counts and shares take in part of that weight.", "These states are calculated without spin–orbit coupling, which would split In 5p and Sb 5p."], "values": {"filled_shells": {"Ru 4d": {"electrons_per_atom": 7.6, "centre_eV": -1.7, "lower_mark_eV": -4.2, "upper_mark_eV": -0.3}, "In 5s": {"electrons_per_atom": 1.8, "centre_eV": -3.54, "lower_mark_eV": -6.3, "upper_mark_eV": -0.9}, "In 5p": {"electrons_per_atom": 1.2, "centre_eV": null, "lower_mark_eV": null, "upper_mark_eV": -1.2}, "Sb 5s": {"electrons_per_atom": 1.7, "centre_eV": -8.89, "lower_mark_eV": -11.0, "upper_mark_eV": -4.6}, "Sb 5p": {"electrons_per_atom": 3.2, "centre_eV": -2.65, "lower_mark_eV": -6.5, "upper_mark_eV": -0.4}}, "states_at_the_fermi_level_per_eV_per_atom": 0.91, "mean_states_per_eV_per_atom_in_ranges_from_the_fermi_level": {"−1.5 to 0 eV": 1.13, "−0.3 to 0 eV": 1.15, "0 to 0.3 eV": 0.51, "0 to 1.5 eV": 0.18}, "shares_at_the_fermi_level_percent": {"Sb 5p": 54, "Ru 4d": 41, "Sb 5s": 1, "the rest": 3}, "states_at_the_fermi_level_per_eV_per_atom_of_its_element": {"Ru 4d": 1.59, "In 5s": 0.024, "In 5p": 0.064, "Sb 5s": 0.017, "Sb 5p": 0.7}}, "structure": {"cell": {"a": 9.362}, "sites": [["Ru", "8c", 0.25, 0.25, 0.25], ["In", "2a", 0, 0, 0], ["Sb", "24g", 0, 0.1573, 0.3408]], "relaxed_in": "r²SCAN", "starting_structure": "a calculated one from the Alexandria database"}, "ground_state": {"method": "r²SCAN", "program": "our DFT code", "energy_above_hull_meV_per_atom": 71, "magnetic_order": "none"}, "notes_on_the_results": {"notes": ["Part of In 5p lies far down, among the s bands, which pull its lower mark down to −10.5 eV, and can pull its centre too, which comes out at −4.88 eV, so neither is given as a value.", "Within 1.5 eV of the Fermi level the density of states, per eV and atom and averaged over about 0.1 eV, is highest (1.44) at −1.00 eV. It stays above half of that from −1.98 to +0.08 eV, which reaches beyond those 1.5 eV. Within 1.5 eV of the Fermi level it is lowest (0.003) at +0.95 eV."]}, "run_times": {"this_property": ["Our DFT code, r²SCAN single point with density of states (17 atoms, 6×6×6 k-mesh, 10×10×10 k-mesh for the density of states): 33 s on 16 vCPUs (Intel Xeon)."]}}